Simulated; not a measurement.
{"formula": "LaPuH2Cl4", "space_group": "P-6m2", "property": "orbital make-up of the electronic states", "method": {"name": "r²SCAN+rVV10, with Löwdin's projections of the states", "program": "our DFT code", "known_error": "In our tests on 61 crystals, our DFT code and VASP agreed within 0.05 eV on a centre and 1 point on a share nine times in ten, but another choice of orbitals often changes a share by 10 to 60% of itself, and typically moves a centre by 0.1 eV, or by 0.3 for an early metal's d and 0.7 for a metal's p."}, "notes": ["Our DFT code projects the states on free atoms' orbitals, made orthogonal by Löwdin's method, and our own script averages over energy, so counts and shares are approximate.", "A shell's centre is the mean energy of the middle 80% of its filled states, over all its element's atoms, and its marks are the means around their 10% and 90% points. Its count includes its share of the bonds, so a formally empty shell has one too.", "In reality the 5f states of Pu are much changed by spin–orbit coupling and by correlation, which are left out, so their figures are only a rough guide.", "The shares of the highest filled and the lowest empty state are means over any states that are degenerate with them. Those within 0.3 eV can differ, since a flatter band nearby can outweigh that state.", "The rest of the states lies in shells that aren't named, such as most elements' outer s, or in no orbital, as between the atoms. Most metals' empty p shells aren't projected on, so their neighbours' counts and shares take in part of that weight.", "The d shells of La and Pu are wide enough to take in part of the neighbours' states, so their weight in the filled states can be too high.", "The f shell of La is empty in the free atom, so its count is mixed in from other states, and its weight in the filled states depends much on the projection.", "The remaining notes are on the crystal's structure and ground state.", "A partly filled 5f shell has several states in r²SCAN, and a calculation can end in one that is up to 0.1 eV per atom above the lowest, with another gap and another ranking of the magnetic orders.", "r²SCAN puts the filled 5f levels of plutonium too high and the empty ones too low, so the real gap may be much wider than r²SCAN's, as it was by 1.5 to 2 eV in our tests of three dioxides.", "With spin–orbit coupling a gap in r²SCAN+rVV10 is usually too narrow, so it needn't be nearer the real one than the gap without.", "r²SCAN+rVV10 can choose the wrong magnetic order, or give one to a crystal that really has none."], "caution": "The crystal's structure or ground state is in some doubt; see the notes after the results.", "values": {"filled_shells": {"La 5d": {"electrons_per_atom": 1.7, "centre_eV": null, "lower_mark_eV": null, "upper_mark_eV": -2.4}, "La 4f": {"electrons_per_atom": 0.2, "centre_eV": -3.03, "lower_mark_eV": -4.2, "upper_mark_eV": -2.3}, "Pu 6d": {"electrons_per_atom": 1.9, "centre_eV": null, "lower_mark_eV": null, "upper_mark_eV": -2.1}, "Pu 5f": {"electrons_per_atom": 5.2, "centre_eV": -0.67, "lower_mark_eV": -2.2, "upper_mark_eV": -0.1}, "H 1s": {"electrons_per_atom": 1.1, "centre_eV": -2.99, "lower_mark_eV": -5.2, "upper_mark_eV": -2.3}, "Cl 3p": {"electrons_per_atom": 5.3, "centre_eV": -3.87, "lower_mark_eV": -4.9, "upper_mark_eV": -2.9}}, "shares_within_0.3_eV_of_the_valence_band_top_percent": {"Pu 5f": 94, "Cl 3p": 4, "Pu 6d": 1, "the rest": 1}, "shares_within_0.3_eV_of_the_conduction_band_bottom_percent": {"Pu 5f": 94, "Pu 6d": 3, "Cl 3p": 2, "H 1s": 1, "the rest": 1}, "shares_of_the_highest_filled_state_percent": {"Pu 5f": 93, "Cl 3p": 5, "Pu 6d": 2, "the rest": 1}, "shares_of_the_lowest_empty_state_percent": {"Pu 5f": 99, "Cl 3p": 1}}, "structure": {"cell": {"a": 3.959, "c": 12.826}, "sites": [["La", "1a", 0, 0, 0], ["Pu", "1b", 0, 0, 0.5], ["H", "1c", "1/3", "2/3", 0], ["H", "1f", "2/3", "1/3", 0.5], ["Cl", "2h", "1/3", "2/3", 0.3652], ["Cl", "2i", "2/3", "1/3", 0.1408]], "relaxed_in": "r²SCAN+rVV10", "starting_structure": "a calculated one from the Open Quantum Materials Database"}, "ground_state": {"method": "r²SCAN+rVV10", "program": "our DFT code", "energy_above_hull_meV_per_atom": 40, "magnetic_order": "antiferromagnetic", "kind_of_order_is_decided_in_this_method": false}, "notes_on_the_results": {"notes": ["Part of La 5d lies far down, among the s bands, which pull its lower mark down to −10.8 eV, and can pull its centre too, which comes out at −4.03 eV, so neither is given as a value.", "Part of Pu 6d lies far down, among the s bands, which pull its lower mark down to −15.1 eV, and can pull its centre too, which comes out at −5.05 eV, so neither is given as a value.", "Energies are from the valence-band top, and states are counted down to −12 eV, or −17 for La 5d, Pu 6d and Cl 3p. A shell may have gaps between its marks, so its centre is a mean and needn't be a level. Weight in a distant band can pull a mark far out, and the centre too.", "The remaining notes are on the crystal's structure and ground state.", "The ground state's moments on plutonium are the spins alone, without the orbital moments that spin–orbit coupling brings. The real moments on plutonium, and their order, may be quite different, or they may vanish.", "The magnetic order is undecided, since the states that were compared may fill their orbitals differently."]}, "run_times": {"this_property": ["Our DFT code, r²SCAN+rVV10 single point with density of states (32 atoms, 80 k-points, 8×8×8 k-mesh for the density of states, spin-polarised): 20 min on 16 vCPUs (Intel Xeon)."]}}